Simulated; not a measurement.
{"formula": "Ir2ZnSn2", "space_group": "Immm", "property": "electric field gradients and quadrupole couplings", "method": {"name": "r²SCAN", "program": "dft", "known_error": "These runs use's own PAW data, which differ from the ground state's."}, "notes": ["The gradients are for atoms at rest. Vzz is the tensor's principal value of largest size. A coupling is the size of eQVzz/h, for the isotope's tabulated quadrupole moment Q (Stone, IAEA, INDC(NDS)-0833, 2021).", "Spin–orbit coupling is left out, which can move the gradients at and beside Ir and Sn. In our tests it moved some heavy elements' by next to nothing, and Bi's in Bi₂Se₃ by over half."], "caution": "Some of these results are doubtful; see the notes after them.", "values": {"sites": {"Ir": {"Vzz_1e21_V_per_m2": -15.3, "asymmetry": 0.21, "Vzz_axis": "along b (towards a neighbouring Ir)", "isotope": "191Ir", "quadrupole_coupling_size_MHz": 302, "highest_NQR_line_MHz": 152}, "Zn": {"Vzz_1e21_V_per_m2": 13.8, "asymmetry": 0.66, "isotope": "67Zn", "quadrupole_coupling_size_MHz": 40.6, "highest_NQR_line_MHz": 11.4}, "Sn": {"Vzz_1e21_V_per_m2": -7.1, "asymmetry": 0.13}}}, "structure": {"cell": {"a": 4.027, "b": 5.64, "c": 7.785}, "sites": [["Ir", "4g", 0, 0.2638, 0], ["Zn", "2b", 0, 0.5, 0.5], ["Sn", "4i", 0, 0, 0.3001]], "relaxed_in": "r²SCAN", "starting_structure": "a calculated one from the Alexandria database"}, "ground_state": {"method": "r²SCAN", "program": "dft", "energy_above_hull_meV_per_atom": 77, "magnetic_order": "none"}, "notes_on_the_results": {"notes": ["By Löwdin's projections in the DFT code, Ir's d orbitals hold 8.29 electrons, and dxy + dx²−y² − (dxz + dyz)/2 − dz² is +0.10, with z along the axis of Vzz. These counts move charge from anions to cations, so they compare only between sites with like neighbours, and to about 0.03 electron. A positive imbalance makes Vzz more positive, but uneven p orbitals, which aren't counted, often outweigh it.", "The gradient at Ir is less sure than the known error says.", "At Zn and Sn, a coarser mesh of k-points may change the gradient by up to a quarter, or by 0.04 × 10²¹ V/m² where it is small."]}, "run_times": {"this_property": ["r²SCAN single point with electric field gradients (5 atoms, 4,800 k-points): 85 s on 4 vCPUs (Intel Xeon).", "r²SCAN single point with electric field gradients on a coarser k-mesh as a check (5 atoms, 2,048 k-points): 17 s on 4 vCPUs (Intel Xeon).", "r²SCAN single point (5 atoms, 1,152 k-points): 27 s on 4 vCPUs (Intel Xeon).", "Together these used 8.6 vCPU-minutes."]}}